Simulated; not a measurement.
{"formula": "NaSr3Be3(BO3)3F4", "space_group": "R3m", "property": "surface energy and band edges", "of": {"face": "(1 0 -1 1)", "terminations": ["O, with 2 F at 0.26 Å beneath it as cut", "Be, with 2 O at 0.25 Å beneath it as cut"]}, "method": {"name": "r²SCAN on a slab", "program": "dft"}, "notes": ["The cut breaks 9.2 Sr–O (2.64 to 3.00 Å), 4.6 Sr–F (2.53 Å) and 2.3 Be–O (1.58 Å) bonds per nm², for the two new faces together.", "The slab's two sides differ, so its energy and stress are their means, and any pair of numbers is in the order of the terminations.", "The slab is bare and stoichiometric. A learned potential (PET-OMat) chose its cut.", "The remaining notes are on the crystal's structure and ground state.", "The gap in r²SCAN is typically 20 to 30% too narrow, by our tests."], "caution": "Some of these results are doubtful; see the notes after them.", "structure": {"cell": {"a": 10.506, "c": 8.373}, "sites": [["Na", "3a", 0, 0, 0.0003], ["Sr", "9b", 0.1308, 0.8692, 0.6671], ["Be", "9b", 0.242, 0.758, 0.9687], ["B", "9b", 0.1556, 0.8444, 0.1921], ["O", "9b", 0.2297, 0.7703, 0.1554], ["O", "18c", 0.0059, 0.2413, 0.2095], ["F", "3a", 0, 0, 0.2788], ["F", "9b", 0.2397, 0.7603, 0.4977]], "relaxed_in": "r²SCAN", "starting_structure": "a measured one from the Crystallography Open Database", "slab": {"atoms": 69, "thickness_A": 18.5, "surface_cell": {"a": 6.68, "b": 6.68, "gamma": 103.8}}}, "values": {"mean_surface_energy_J_per_m2": null, "ionisation_energy_eV": null, "electron_affinity_eV": null}, "ground_state": {"method": "r²SCAN", "program": "dft", "energy_above_hull_meV_per_atom": 44, "magnetic_order": "none"}, "notes_on_the_results": {"notes": ["As cut, the slab has an electric field inside, from a polar cut or from charge that passes between its sides, and it wasn't relaxed. Another termination of this face needn't have one. Such a field tilts a slab's levels, and makes its energy depend on its thickness. So its figures are unreliable, and none is given as a value."], "on_the_method": {"known_error": "None applies, since it gives no value."}}, "run_times": {"this_property": ["The learned potential PET-OMat, first guess at the structure, which DFT may not use (23 atoms): 10 s on 4 vCPUs (AMD EPYC).", "The learned potential PET-OMat, screening and relaxations of candidate slabs, 5 runs (at most 128 atoms): from 2.2 min (1 face) to 13 min (12 faces) on 16 vCPUs, summing to 27 min.", "r²SCAN single point, 18 runs: from 17 s (46 atoms, 9 k-points, cell with vacuum) to 16 min (184 atoms, 36 k-points, cell with vacuum) on 16 vCPUs, summing to 62 min.", "r²SCAN single point, 5 runs (23 atoms): from 15 s (36 k-points) to 27 s (60 k-points) on 4 vCPUs (AMD EPYC), summing to 1.7 min.", "r²SCAN relaxation in a fixed cell (46 atoms, 6 k-points, cell with vacuum, 7 steps): 25 s on 16 vCPUs (AMD EPYC).", "r²SCAN single point with band energies (23 atoms, 3×3×3 k-mesh, bands at 1 k-point): 10 s on 4 vCPUs (AMD EPYC).", "HSE06 single point with band energies (23 atoms, 3×3×3 k-mesh, bands at 1 k-point): 16 s on 16 vCPUs (AMD EPYC).", "Together these used 24 vCPU-hours.", "These runs were for 8 cuts of its faces together."]}}